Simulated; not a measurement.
{"formula": "Rb3Mo2Br9", "space_group": "P6_3/mmc", "property": "band gap and magnetic moments under pressure", "method": {"name": "r²SCAN+U+rVV10 (U = 2.7 eV on Mo), from cells of slightly less and more volume with the shape and atoms relaxed, at 0 K", "program": "dft", "known_error": "In our tests of r²SCAN on nine mostly stiff crystals without moments, the gap's dE/d ln V was on average 1.0 eV from the measured one and its dE/dP 7 meV per GPa, though a soft crystal's error per GPa can be many times that, and those tests say nothing of a magnet's slopes."}, "notes": ["The remaining notes are on the crystal's structure and ground state.", "r²SCAN+U+rVV10 can choose the wrong magnetic order, or give one to a crystal that really has none."], "caution": "The crystal's structure or ground state is in some doubt; see the notes after the results.", "structure": {"cell": {"a": 7.42, "c": 18.756}, "sites": [["Rb", "2b", 0, 0, 0.25], ["Rb", "4f", "1/3", "2/3", 0.0668], ["Mo", "4f", "1/3", "2/3", 0.6622], ["Br", "6h", 0.5013, 1.0026, 0.25], ["Br", "12k", 0.1677, 0.3354, 0.5868]], "relaxed_in": "r²SCAN+U+rVV10 (U = 2.7 eV on Mo)", "starting_structure": "a measured one from the Crystallography Open Database"}, "values": {"gap_slope_with_pressure_meV_per_GPa": -79.4, "gap_slope_with_log_volume_eV": 1.29, "least_direct_gap_slope_with_log_volume_eV": 1.3, "log_moment_slope_with_log_volume": 0.12, "hydrostatic_bulk_modulus_GPa": 16.3}, "ground_state": {"method": "r²SCAN+U+rVV10", "program": "dft", "energy_above_hull_meV_per_atom": 0, "band_gap_eV": 3.01, "magnetic_order": "antiferromagnetic"}, "notes_on_the_results": {"notes": ["With 2% less and more volume (steps of 0.02 in ln V), and the shape and atoms relaxed, in the same magnetic order, the pressure changes by +0.35 and −0.30 GPa, which is a bulk modulus of 16.3 GPa. Each 1% of volume changes a by 0.29% and c by 0.41%.", "The r²SCAN+U+rVV10 gap changes by −25 meV when squeezed and by +26 meV when stretched, so dE/d ln V is 1.29 eV and dE/dP is −79.4 meV per GPa.", "The gap stays direct, so the least direct gap has nearly the same slope.", "The integral of the spin density's size, which is 0.47 μB per atom, changes by −0.24% when squeezed and by +0.22% when stretched, so d ln m/d ln V is 0.12.", "The remaining notes are on the crystal's structure and ground state.", "A U works against bonds between atoms of Mo or W, and favours moments in their place. In this crystal, atoms of Mo or W have moments, and their polyhedra share edges or faces. Not all such neighbours really bond. But if these do, their moments, their couplings and the gap may be false, and a form with shorter bonds may be more stable.", "The gap in r²SCAN+U+rVV10 may be too narrow, but a U on Mo or W can also open a gap in a crystal that is really a metal."]}, "run_times": {"this_property": ["r²SCAN+U+rVV10 relaxation in a fixed cell, 6 runs (56 atoms, 30 k-points, spin-polarised): from 69 s (1 step) to 2.0 min (4 steps) on 16 vCPUs (AMD EPYC), summing to 9.8 min.", "r²SCAN+U+rVV10 single point with band energies, 3 runs (56 atoms, 30 k-points, bands at 23 k-points, spin-polarised): 93 to 95 s each on 16 vCPUs (AMD EPYC), summing to 4.7 min.", "Together these used 3.9 vCPU-hours."]}}